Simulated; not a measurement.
{"formula": "K3PuSb2Se6", "space_group": "C2/m", "property": "refractive index and optical absorption", "method": {"name": "r²SCAN+rVV10 by independent particles, moved to HSE06's gap, without excitons, local fields, phonons or spin–orbit coupling", "program": "dft", "known_error": "We have no test on magnets, and in our tests on 54 other crystals with direct gaps over 1.2 eV, it missed the refractive index measured below the gap by 3% on average."}, "notes": ["In a magnet one shift for all transitions is crude, and those within an ion's own shell, which colour many such crystals, are missing. With Pu, spin–orbit coupling could lower the edge by anything from almost nothing to about 1.2 eV, and no value from this spectrum is corrected for that. If p, d or f levels of Pu and Sb form a band edge, spin–orbit coupling mixes them, which can brighten a weak or forbidden transition, though not one that parity forbids, and can shrink the spread between polarisations. r²SCAN+rVV10 misplaces the f levels of Pu, so the transitions from or to them are unreliable.", "Spin–orbit coupling, which is left out, splits a partly filled f shell, and may change the gap and this spectrum markedly.", "The onsets share the error of HSE06's gap. We have no test on such magnets, and in our tests on four magnetic dioxides of actinides HSE06 missed the measured gap by 0.3 eV on average.", "The remaining notes are on the crystal's structure and ground state.", "A partly filled 5f shell has several states in r²SCAN, and a calculation can end in one that is up to 0.1 eV per atom above the lowest, with another gap and another ranking of the magnetic orders.", "r²SCAN puts the filled 5f levels of plutonium too high and the empty ones too low, so the real gap may be much wider than r²SCAN's.", "With spin–orbit coupling a gap in r²SCAN+rVV10 is usually too narrow, so it needn't be nearer the real one than the gap without.", "r²SCAN+rVV10 can choose the wrong magnetic order, or give one to a crystal that really has none."], "caution": "Some of these results are doubtful; see the notes after them.", "structure": {"cell": {"a": 7.335, "b": 12.691, "c": 7.941, "beta": 108.02}, "sites": [["K", "2a", 0, 0, 0], ["K", "4g", 0, 0.3326, 0], ["Pu", "2d", 0, 0.5, 0.5], ["Sb", "4h", 0, 0.1668, 0.5], ["Se", "4i", 0.2325, 0, 0.7113], ["Se", "8j", 0.2384, 0.3316, 0.709]], "relaxed_in": "r²SCAN+rVV10", "starting_structure": "a calculated one from the Alexandria database"}, "values": {"refractive_index_at_long_wavelengths": 2.69, "electronic_permittivity": 7.25, "refractive_index_at_589_nm": 2.98, "refractive_index_at_589_nm_by_polarisation": {"perpendicular to the ab plane": 2.69, "along a": 3.11, "along b": 3.12}, "birefringence_at_long_wavelengths": 0.293, "birefringence_at_589_nm": 0.437, "abbe_number": null, "onset_of_direct_absorption_at_1_per_μm_eV": 2.65, "onset_above_band_gap_eV": 0.6, "onset_of_direct_absorption_at_10_per_μm_eV": 2.95, "direct_absorption_at_589_nm_per_μm": 0.023, "efficiency_of_an_ideal_solar_cell_0.5_μm_thick_by_direct_absorption_percent": 10.5}, "ground_state": {"method": "r²SCAN+rVV10", "program": "dft", "energy_above_hull_meV_per_atom": 15, "magnetic_order": "antiferromagnetic", "kind_of_order_is_decided_in_this_method": false}, "notes_on_the_results": {"notes": ["Every transition is moved up by 0.98 eV, which makes the least direct gap 2.04 eV, as in HSE06. That is also its band gap.", "The transition across r²SCAN+rVV10's least direct gap is forbidden or nearly so: its Kane energy 2|p|²/m is under 0.01 eV. The first transition at that point whose mean Kane energy is 1 eV or more lies 1.01 eV higher.", "Direct absorption that is under 1 per μm, but can still matter in a thick piece, begins at the least direct gap of 2.04 eV.", "Some polarisation reaches 1 per μm at 2.25 eV, and at 2.88 eV all of them do, a spread of 0.63 eV. The first polarisation lies at 25° from b and the last at 5° from c, 81° apart. In between, the strongest absorption falls back to 0.33 per μm, at 2.38 eV.", "Up to 9 eV, the mean ε₂, smoothed by 0.1 eV, has peaks of 16 at 4.6 eV and 4.8 at 8.3 eV.", "Light of 589 nm lies above the direct gap, so the index there is the real part of a complex one, which we haven't tested and which can change fast with the wavelength. The mean index rises by 0.2840 from 656 to 486 nm, for an Abbe number of 7.0, which doesn't count, since the crystal absorbs at or near those wavelengths.", "Sunlight (AM1.5G) offers 13.7 mA/cm² above the band gap of 2.04 eV, of which a film 500 nm thick on a mirror, with no reflection at its front, absorbs 6.7. With only the radiative loss of a perfect absorber with that gap, a film's efficiency would be 10.5%.", "The remaining notes are on the crystal's structure and ground state.", "The ground state's moments on plutonium are the spins alone, without the orbital moments that spin–orbit coupling brings. The real moments on plutonium, and their order, may be quite different, or they may vanish.", "The magnetic order is undecided, since the lowest states are too close to rank with confidence.", "The ground state's band edges weren't searched for again with spin–orbit coupling, so its gap with that may be too wide."]}, "run_times": {"this_property": ["HSE06 single point with band energies, 2 runs (24 atoms, 12 k-points, bands at 6 k-points, spin-polarised): 28 to 29 min each on 32 vCPUs (Intel Xeon).", "PBEsol+U single point, 2 runs (24 atoms, 4 k-points, spin-polarised): 52 s to 6.0 min each on 4 vCPUs (Intel Xeon).", "PBEsol+U search for the lowest filling of the orbitals (24 atoms, 4 k-points, spin-polarised, light settings): 6.9 min on 4 vCPUs (Intel Xeon).", "r²SCAN+rVV10 single point with independent-particle optics, with its SCF unconverged, 2 runs (24 atoms, 72 k-points, spin-polarised): 7.2 min (1 k-point for the optics, 62 empty bands) and 22 min (148 empty bands) on 16 vCPUs.", "r²SCAN+rVV10 single point with independent-particle optics, 2 runs (24 atoms, 72 k-points, spin-polarised): 28 min (1 k-point for the optics, 62 empty bands) and 47 min (148 empty bands, k·p interpolation between the k-points) on 32 vCPUs (Intel Xeon).", "Together these used 79 vCPU-hours."]}}